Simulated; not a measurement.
{"fragment": "Al(C2H5)3", "formula": "AlC6H15", "covered_by": "chd*, 3 in the cell, or 1.9 a nm²", "abbreviations": {"chd": "1,3-cyclohexadiene, C6H8"}, "face": "RuAl(100)", "about": "Part of a network of reactions for the thermal atomic layer deposition of RuAl on itself. The slab was cut from the crystal at rev-vdW-DF2's lattice (a = 2.993 Å), and is 8.8 Å thick, with its lowest 57% of atoms held and Al outermost. In rev-vdW-DF2 it had the lowest surface energy of 8 endings of 5 low-index faces that aren't polar, each in its smallest cell, at chemical potentials midway between those of the film's equilibria with its two neighbouring solids. In rev-vdW-DF2's tests of this slab with Cl, CO and an adatom, a finer k-mesh than the energies' moved an energy of adsorption by up to 0.02 eV (0.9%), a wider cell (where the site was the same) by 0.02 eV (0.9%), and more held layers by 0.02 eV (1.2%), where the percentages are of those energies' mean size.", "method": "Plane-wave PAW DFT in our DFT code. rev-vdW-DF2 made the structures and vibrations, from starts that learned potentials proposed, and r²SCAN+rVV10, optB88-vdW and RPBE are single points on those structures. optB88-vdW is close kin to rev-vdW-DF2, so their agreement shows little. RPBE has no dispersion, so it binds large fragments too weakly, to the slab and to each other. A star marks what is adsorbed. Energies are electronic, with no zero-point energy unless they say so. PET-MAD ran with D3 dispersion. The slab is Al72Ru54, with its lowest 72 atoms held, in a cell of 1.61 nm² by 30 Å, with a dipole correction. Its k-mesh is 2×2 shifted for structures and 3×3 for energies, which are extrapolated from a Gaussian smearing of 0.2 eV. Each energy had a search for lower electronic states. rev-vdW-DF2's also tested for a magnet, and the other methods have spin only where it found one. In a bond or a structure the slab's atoms are marked (s) and the layer's (l), and z is from the slab's highest atom under the layer alone. Atoms count as bonded within 1.22 times the sum of their covalent radii plus 0.1 Å, and hollows of different stacking aren't told apart. Wavenumbers are with the slab held still, so by the reduced mass the stretch of a bond to one of its atoms is too low, by up to about half where that atom is much the lighter. The layer is held still too, so the stretch of a heavy atom's bond to one of its light atoms can be several times too low. The layer's copies are spectators, and whatever the equation names is added to them. Every structure has that same count, which stay whole on the slab but are arranged anew, and its energy is taken against the layer alone, as its own search arranged it, which needn't be the lowest way. What is added can squeeze the spectators into the rest of a small cell, which can cost more than on a wide face at this coverage. Only a metal atom that is added, bare or in a complex, may bond to spectators, and not if one of its ligands is their like. Any other bond to one counts as another species, and so as another step. Whether such a layer would form, or last at a process's temperature, isn't tested here.", "the_layer_alone_in_rev-vdW-DF2": {"copies_by_their_bonds": {"C to 1 Al (×4)": 2, "C to 1 Al (×3)": 1}}, "known_errors": ["Against 9 binding energies of H, O and small molecules on Ru, Rh and Ir, derived from measurements, the mean absolute error was 0.33 eV (29% of the mean size) in rev-vdW-DF2, 0.49 (43%) in r²SCAN+rVV10, 0.33 (29%) in optB88-vdW and 0.29 (25%) in RPBE. In rev-vdW-DF2, all of them were too strong. RPBE's error is mostly that of NH₃ and two alkanes, which it binds too weakly or not at all. In rev-vdW-DF2, 7 differences between them of over 0.2 eV (0.61 on average) were 25% off, and 100% had the right sign. So rev-vdW-DF2 missed our pass mark (0.2 eV and 25%, with differences under 50% off and 85% right in sign). Trends between faces are barely tested. No measured case had a halogen, a precursor or a large ligand, or was on Mo or a compound.", "In all 26 whole reactions that were checked against tabulated enthalpies (of metal halides, carbonyls and RuO₄), all four methods put the way from the gaseous precursor to the film too far uphill, by a mean 1.6 to 1.9 eV a molecule (47% to 57% of the mean size). Their spread doesn't show this error, and how it's shared among the steps is unknown.", "That check is of clean faces. Among spectators only two values were checked, water's binding among O on Ru and CO's barrier to burning among O on Rh (with 0.44 of a layer, against the measured 0.5), and the mean absolute error was 0.18 eV (20% of the mean size) in rev-vdW-DF2, 0.33 (37%) in r²SCAN+rVV10, 0.18 (21%) in optB88-vdW and 0.27 (30%) in RPBE. These are too few for a pass.", "A lower arrangement may exist. A fragment that is no step's reactant has seldom had such a start.", "Of 161 random states and tops on covered faces, a search twice as long from another seed found one lower by over 0.1 eV for 29 (18%), by 1.12 eV at most, and only a higher one for 25. It found one for 1 of the 2 that had none.", "In 14 random cases with no spin in the narrower cells, VASP's r²SCAN+rVV10 gave the saddles' heights over their two ends within 0.008 eV of this program's on average (1.0% of their mean size), and 0.04 eV at worst."], "search": "The learned potential PET-MAD relaxed 56 starts, and then 32 changes to the lowest. The starts brought the free molecule down onto the layer or into a hole in it, or took its poses from the clean face, so a lower form may lie behind a barrier. Another learned potential relaxed the lowest again. DFT relaxed 5 of the proposed structures.", "reaction": "Al(C2H5)3(g) → Al(C2H5)3*", "its_energy_eV": {"covered": {"rev-vdW-DF2": -1.7, "r²SCAN+rVV10": -1.94, "optB88-vdW": -1.78, "RPBE": 0.29, "range": "2.23 eV, 156% of their mean size (0.24 eV without RPBE)", "signs": "differ, but only by RPBE's"}, "clean": {"rev-vdW-DF2": -1.69, "r²SCAN+rVV10": -1.89, "optB88-vdW": -1.69, "RPBE": -0.3}}, "rise_from_the_clean_face_eV": {"rev-vdW-DF2": -0.01, "r²SCAN+rVV10": -0.05, "optB88-vdW": -0.09, "RPBE": 0.59, "range": "0.68 eV, 368% of their mean size (0.08 eV without RPBE)", "signs": "differ, but only by RPBE's"}, "entrance": "PET-MAD pressed the molecule through the layer onto the slab and lifted it off in several ways, and DFT relaxed only the highest point of the lowest one or two, with the height of its centre held and springs that keep its bonds from stretching far, which can raise it. A point whose layer then moved by over 0.8 Å is passed over, so the easiest way in may be lower. It lay 5.3 Å from the slab, and at -0.20 eV against the free molecule in rev-vdW-DF2. So no clear barrier over the gas was seen, but the potential may hide one further in.", "in_rev-vdW-DF2": {"bonded": "Al to 4 Al and 1 Ru; C to 1 Al", "bonded_on_the_clean_face": "Al to 4 Al and 1 Ru; C to 1 Al (×2)", "bonds_to_the_slab_Å": {"Al1–Al(s)": [2.6, 2.8, 2.87, 3.02], "Al1–Ru(s)": [2.72], "C16–Al(s)": [2.23]}, "own_bonds_Å": {"Al1–C2": 2.02, "C2–C5": 1.54, "Al1–C9": 2.05, "C9–C12": 1.54, "Al1–C16": 2.18, "C16–C19": 1.53}, "bader_charge_e": -0.34, "bader_charges_e": {"Al1": 2.08, "C2": -0.65, "C5": 0.03, "C9": -0.66, "C12": 0.02, "C16": -0.83, "C19": 0.03}, "work_function_eV": {"the_layer_alone": 3.58, "with_it": 3.51}, "wavenumbers_cm-1": "55 78 91 106 128 133 151 166 174 178 193 208 230 246 257 283 288 332 426 457 491 526 557 582 877 886 909 941 945 948 970 977 993 1169 1176 1184 1191 1225 1234 1347 1351 1356 1360 1364 1379 1411 1430 1442 1447 1454 1455 2780 2795 2856 2888 2908 2910 2917 2922 2935 2969 2970 2975 2993 2998 3002", "to_the_nearest_spectators_Å": ["H17–H(l) 1.96", "H11–H(l) 2.07", "H3–H(l) 2.21"], "structure_Å": "Al1 0.00 0.00 1.48; C2 1.58 0.82 2.44; H3 1.53 1.89 2.18; H4 2.57 0.52 2.04; C5 1.64 0.69 3.97; H6 1.64 -0.36 4.31; H7 0.78 1.18 4.44; H8 2.55 1.15 4.39; C9 -1.68 0.69 2.44; H10 -1.39 1.74 2.61; H11 -2.64 0.81 1.89; C12 -2.00 0.01 3.79; H13 -1.13 0.02 4.46; H14 -2.83 0.52 4.32; H15 -2.30 -1.04 3.67; C16 0.20 -2.07 2.13; H17 -0.49 -2.91 2.01; H18 -0.29 -1.55 2.98; C19 1.56 -2.58 2.64; H20 1.51 -2.91 3.69; H21 1.91 -3.45 2.06; H22 2.35 -1.82 2.55; Ru(s) 0.04 0.16 -1.23; Al(s) 0.07 2.41 -0.33; Al(s) 2.27 0.20 -0.26; Al(s) -2.19 0.20 -0.24; Al(s) 0.05 -2.08 -0.09; H(l) -2.04 -3.94 2.63; H(l) -3.86 -0.82 2.22; H(l) 2.62 3.47 3.29"}, "notes": ["Some of the clean face's values are from a cell of another width."], "run_times": ["a search for a fragment's layers with the learned potential PET-MAD (252 atoms): 9,763 s on 16 vCPUs (AMD EPYC).", "anneals by molecular dynamics, and relaxations with a learned potential, and not DFT (168 atoms): 52 s on one shared H100.", "relaxations with a learned potential, and not DFT, 2 runs (168 to 190 atoms): 2 s each on one shared H100.", "rev-vdW-DF2 relaxation of a slab in our DFT code, 9 runs (168 to 190 atoms): 242 to 896 s each on 16 vCPUs (AMD EPYC, Intel Xeon).", "rev-vdW-DF2 single point on a slab in our DFT code, with a search for lower electronic states, 7 runs (168 to 190 atoms): 90 to 796 s each on 16 vCPUs (AMD EPYC, Intel Xeon).", "a search for a fragment's poses with the learned potential PET-MAD (148 atoms): 2,093 s on 16 vCPUs (AMD EPYC).", "a search for a fragment's poses among spectators with the learned potential PET-MAD (190 atoms): 2,369 s on 16 vCPUs (Intel Xeon).", "r²SCAN+rVV10 single point on a slab in our DFT code, with a search for lower electronic states, 4 runs (168 to 190 atoms): 264 to 1,437 s each on 16 vCPUs (AMD EPYC, Intel Xeon).", "optB88-vdW single point on a slab in our DFT code, with a search for lower electronic states, 4 runs (168 to 190 atoms): 116 to 178 s each on 16 vCPUs (AMD EPYC, Intel Xeon).", "RPBE single point on a slab in our DFT code, with a search for lower electronic states, 4 runs (168 to 190 atoms): 104 to 191 s each on 16 vCPUs (AMD EPYC, Intel Xeon).", "rev-vdW-DF2 force constants of an adsorbate by finite differences in our DFT code, 4 runs (190 atoms): 985 to 3,168 s each on 16 vCPUs (AMD EPYC, Intel Xeon).", "rev-vdW-DF2 relaxation with a molecule's height held in our DFT code, with the learned potential PET-MAD choosing the steps, 2 runs (190 atoms): 219 to 332 s each on 16 vCPUs (Intel Xeon).", "a run of our DFT code that needed more memory (190 atoms): 386 s on 16 vCPUs (Intel Xeon).", "rev-vdW-DF2 single point on a slab in our DFT code, with a search for lower electronic states (190 atoms): 569 s on 32 vCPUs (Intel Xeon)."]}